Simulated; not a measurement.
{"formula": "Ag2Au5Zn3", "space_group": "C2/c", "property": "plasma frequency and Fermi velocity", "method": {"name": "r²SCAN", "program": "The DFT code and BoltzTraP2 26.3.1", "known_error": "In our tests on 28 metals, its plasma frequencies missed the measured ones by 13% in the median and were mostly too high, most of all in the magnets Fe and FeSn, at 1.7 and 2.6 times the measured."}, "notes": ["The sums over the Fermi surface are at 300 K, without spin–orbit coupling. The plasma frequency is Drude's, unscreened. All electrons are taken to have one mean free path λ, which isn't calculated. Correlations that make electrons heavier are left out."], "caution": "Some of these results are doubtful; see the notes after them.", "values": {"plasma_frequency_eV": 6.1, "rms_fermi_velocity_1e5_m_per_s": 9.69, "resistivity_times_mean_free_path_1e-16_ohm_m2": 13.7, "lowest_plasma_frequency_eV": 5.79, "highest_plasma_frequency_eV": 6.5, "resistivity_times_mean_free_path_along_best_axis_1e-16_ohm_m2": 12.3, "resistivity_times_mean_free_path_along_worst_axis_1e-16_ohm_m2": 14.8}, "structure": {"cell": {"a": 9.657, "b": 12.669, "c": 5.459, "beta": 94.8}, "sites": [["Ag", "8f", 0.1252, 0.2373, 0.1205], ["Au", "4e", 0, 0.0344, 0.25], ["Au", "8f", 0.1175, 0.3397, 0.6027], ["Au", "8f", 0.2326, 0.4545, 0.0117], ["Zn", "4e", 0, 0.4636, 0.25], ["Zn", "8f", 0.1378, 0.1399, 0.6099]], "relaxed_in": "r²SCAN", "starting_structure": "a calculated one from the Alexandria database"}, "ground_state": {"method": "r²SCAN", "program": "dft", "energy_above_hull_meV_per_atom": 26, "magnetic_order": "none"}, "notes_on_the_results": {"notes": ["The plasma frequency is 6.50 eV at 12° from the normal to the ab plane, 6.00 at 12° from a and 5.79 along b, with a root mean square of 6.10. On their own k-mesh, these sums have 0.25 states per eV and atom at the Fermi level.", "The resistivity times λ is 12.3 × 10⁻¹⁶ Ω m² at 7° from the normal to the ab plane, 14.4 at 7° from a and 14.8 along b, with a harmonic mean of 13.7.", "A check of the slopes at some points suggests that the interpolation makes the plasma frequency about 4% too low."]}, "run_times": {"this_property": ["r²SCAN single point with band energies, 37 runs (20 atoms, 144 k-points): from 26 s (bands at 72 k-points) to 3.0 min (bands at 550 k-points) on 16 vCPUs, summing to 56 min.", "BoltzTraP2, band interpolation and Boltzmann transport, 4 runs (20 atoms): from 9 s (7 bands, 72 irreducible k-points) to 15 s (8 bands, 1,373 irreducible k-points) on 4 vCPUs (Intel Xeon), summing to 47 s.", "BoltzTraP2, band interpolation and Boltzmann transport, 2 runs (20 atoms, 8 bands): 46 s (3,818 irreducible k-points) and 5.8 min (10,455 irreducible k-points) on 32 vCPUs.", "Together these used 18 vCPU-hours."]}}